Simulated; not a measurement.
{"formula": "In2WO4", "space_group": "P-3m1", "property": "Raman spectrum", "method": {"name": "harmonic modes at Γ, from force constants and Born charges by perturbation theory in r²SCAN+U, and Raman tensors by perturbation theory in r²SCAN, with Placzek's formula for a powder's areas at 532 nm and 300 K, off resonance", "program": "The DFT code, with our own scripts for the modes, their symmetries and their areas", "known_error": "In our tests on 40 insulators, half of 110 measured Raman lines were met within 1.4%, and nine in ten within 7%; none of those crystals had an imaginary mode at Γ."}, "notes": ["Strongest means of largest area. Widths aren't calculated, and a narrow line may stand taller.", "A mode whose frequency is imaginary or zero has no Raman strength.", "Only a few kinds of bond are examined in naming a mode's motion, so it may also stretch others.", "A negative frequency is an imaginary one.", "The values leave out spin–orbit coupling.", "The remaining notes are on the crystal's structure and ground state.", "In our tests on oxides, the gap in r²SCAN with a U missed measured ones by 0.5 eV on average, and was about as often too wide as too narrow."], "caution": "Some of these results are doubtful; see the notes after them.", "structure": {"cell": {"a": 6.162, "c": 8.229}, "sites": [["In", "1a", 0, 0, 0], ["In", "1b", 0, 0, 0.5], ["In", "2d", "1/3", "2/3", 0.1839], ["W", "2d", "1/3", "2/3", 0.6731], ["O", "2d", "1/3", "2/3", 0.454], ["O", "6i", 0.1766, 0.8234, 0.7461]], "relaxed_in": "r²SCAN+U (U = 3 eV on W)", "starting_structure": "a guess, made by putting other elements into another crystal's structure, and relaxing or resizing it with learned potentials"}, "values": {"lines_allowed_by_symmetry": 11, "strongest_line_cm-1": null, "strongest_line_percent_of_area": null, "strongest_line_efficiency_1e-9_per_cm_per_sr": null, "total_efficiency_1e-9_per_cm_per_sr": null, "lines": [{"frequency_cm-1": -39, "symmetry": "Eg", "area_percent_of_strongest": null, "kinetic_energy_and_motion": "In 80%"}, {"frequency_cm-1": 50, "symmetry": "Eg", "area_percent_of_strongest": null, "kinetic_energy_and_motion": "W 64%, O 21%; shifts WO₄ groups"}, {"frequency_cm-1": 77, "symmetry": "A1g", "area_percent_of_strongest": null, "kinetic_energy_and_motion": "W 54%, In 34%; shifts WO₄ groups"}, {"frequency_cm-1": 99, "symmetry": "Eg", "area_percent_of_strongest": null, "kinetic_energy_and_motion": "O 95%; turns WO₄ groups"}, {"frequency_cm-1": 137, "symmetry": "A1g", "area_percent_of_strongest": null, "kinetic_energy_and_motion": "In 64%, W 23%"}, {"frequency_cm-1": 287, "symmetry": "Eg", "area_percent_of_strongest": null, "kinetic_energy_and_motion": "O 88%; bends WO₄ groups"}, {"frequency_cm-1": 291, "symmetry": "Eg", "area_percent_of_strongest": null, "kinetic_energy_and_motion": "O 97%; bends WO₄ groups"}, {"frequency_cm-1": 328, "symmetry": "A1g", "area_percent_of_strongest": null, "kinetic_energy_and_motion": "O 87%; bends WO₄ groups"}, {"frequency_cm-1": 784, "symmetry": "A1g", "area_percent_of_strongest": null, "kinetic_energy_and_motion": "O 89%; stretches W–O antisymmetrically"}, {"frequency_cm-1": 810, "symmetry": "Eg", "area_percent_of_strongest": null, "kinetic_energy_and_motion": "O 88%; stretches W–O antisymmetrically"}, {"frequency_cm-1": 937, "symmetry": "A1g", "area_percent_of_strongest": null, "kinetic_energy_and_motion": "O 100%; stretches W–O symmetrically"}], "optical_modes_by_where_symmetry_allows_them": {"Raman": "5A1g + 6Eg", "infrared": "6A2u + 7Eu", "neither Raman nor infrared": "A1u + A2g"}, "mean_electronic_permittivity": 4.98}, "ground_state": {"method": "r²SCAN+U", "program": "dft", "energy_above_hull_meV_per_atom": 228, "magnetic_order": "none"}, "notes_on_the_results": {"notes": ["By the unsettled areas, the line of largest area above 50 cm⁻¹, at 937 cm⁻¹ and of symmetry A1g, has an efficiency of 931 × 10⁻⁹ per cm and steradian, and 28% of the area of all the lines above 50 cm⁻¹. Together, they have 3278 × 10⁻⁹ per cm and steradian.", "The line at 291 cm⁻¹ is 83% as strong as the strongest, so a small error could make them change places.", "No strongest line or area counts as a value, since the structure is unstable as calculated.", "In the vibration at 937 cm⁻¹, with the largest move of an atom taken as 0.1 Å, the first-order changes of length include +0.08 to +0.10 Å for W–O (1.78 to 1.80 Å long, and changing most at 1.78) and −0.08 Å for In–O (2.22 Å long).", "For the three strongest lines by the unsettled areas, the sites with at least 15% of the kinetic energy are: O2 (83%) and O1 (17%) in the A1g line at 937 cm⁻¹; O2 (49%) and O1 (48%) in the Eg line at 291 cm⁻¹; O2 (85%) in the A1g line at 328 cm⁻¹. An element's sites are numbered in the structure's order.", "With a least direct gap of only 2.73 eV in r²SCAN, the Raman strengths are rough, and in our test a gap of 1.2 eV gave ZnO the wrong strongest line. They grow fast as a gap narrows, so any error in the gap shows in them, and a laser of 2.33 eV that is near the real gap, or above it, gives other strengths, by resonance.", "An imaginary frequency means that in r²SCAN+U the crystal would distort along that vibration. Moving the atoms along the vibration at 77i cm⁻¹ would lower the space group to P321.", "An imaginary mode, A1u at 77i cm⁻¹, isn't Raman-active, and so isn't among the lines.", "Its harmonic spectrum, by frozen waves, has a mode of 77i cm⁻¹ at Γ, so the crystal may distort at 0 K, and all of this is for the undistorted structure.", "The remaining notes are on the crystal's structure and ground state.", "The lowest calculated mixture of competing phases rests on the fitted energy of W, with which that metal's compounds are usually off by 0.1 eV for each of its atoms, and seldom by over 0.3. Alloys and other metal-rich compounds of W are left out in r²SCAN+U, and one of them might lower the mixture."]}, "run_times": {"this_property": ["r²SCAN+U DFPT Γ-point phonons, permittivity and Born charges with their ground state (14 atoms, 72 k-points, further k-points of its own for the field's response): 48 s on 16 vCPUs (AMD EPYC).", "r²SCAN DFPT Raman tensors and χ⁽²⁾ with their ground state (14 atoms, 48 k-points, further k-points of its own for the field's response): 87 s on 16 vCPUs (AMD EPYC).", "r²SCAN single point, 2 runs (14 atoms): 7 s (36 k-points) and 13 s (144 k-points) on 4 vCPUs (AMD EPYC).", "r²SCAN single point with band energies (14 atoms, 144 k-points, bands at 46 k-points): 8 s on 16 vCPUs (Intel Xeon).", "r²SCAN single point with band energies, 2 runs (14 atoms, 144 k-points): 20 s (bands at 24 k-points) and 21 s (bands at 33 k-points) on 4 vCPUs (Intel Xeon).", "Together these used 42 vCPU-minutes."]}}